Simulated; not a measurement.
{"formula": "GeO2", "space_group": "Pbcn", "property": "point defect", "of": {"defect": "Tb on Ge's site"}, "method": {"name": "r²SCAN supercell at one k-point, searched from several starting structures in PBEsol, corrected for its size, and set against HSE06's band edges, with the 4f electrons of Tb held in the core, as many as Tb³⁺ has", "program": "VASP 6.6.1, with our DFT code for the band edges and the permittivity, and pydefect 0.10.1 for the correction", "known_error": "This sort of defect wasn't checked systematically, but donors' levels deeper than 0.1 eV were 0.4 eV from measured ones on average, and anion vacancies' 0.6 eV; any level at which the 4f shell of Tb gains or loses an electron is missing, and so is any charge that needs one, and localised holes were up to 0.8 eV too deep; formation energies were 0.5 eV off for Schottky and Frenkel pairs, nearly all in halides, and a like calculation of neutral oxygen vacancies was 0.8 eV off."}, "notes": ["Charges from +1 to −1 were calculated, in a supercell of 96 atoms whose images lie 10.1 Å apart. There, at one mean-value k-point, away from Γ, VASP relaxed six defect structures with PBEsol, and then, with r²SCAN, the best at each charge that the defect held. A relaxation stops, often at its first step in the second functional, once it is predicted to gain under 4 meV more in the first or 8 meV in the second, and that gain is counted. One that runs out of steps may have up to 50 meV left. The size correction (after Kumagai and Oba) uses a static permittivity of 12.0 to 13.7 by axis.", "The 4f electrons of Tb are held in the core, so any band edge, level or trapping that they would bring is left out.", "O₂ is taken as no richer than at 1000 K and 1 bar, and all else is at 0 K.", "The remaining notes are on the crystal's structure and ground state.", "The gap in r²SCAN is typically 20 to 30% too narrow, by our tests."], "caution": "Some of these results are doubtful; see the notes after them.", "structure": {"cell": {"a": 4.31, "b": 5.326, "c": 4.771}, "sites": [["Ge", "4c", 0, 0.1578, 0.25], ["O", "8d", 0.2319, 0.1133, 0.5794]], "relaxed_in": "r²SCAN", "starting_structure": "a calculated one from the Materials Project"}, "values": {"host_band_gap_eV": 3.98, "stable_charges": [0, -1], "further_charges_may_be_stable": true, "transition_levels": [{"charges": "0/-1", "above_valence_band_eV": 1.32, "below_conduction_band_eV": 2.66, "kind": "hole localised at the defect"}], "formation_energy_with_fermi_level_at_valence_band_top_eV": {"0": 4.7, "-1": 6.02}, "formation_energy_with_fermi_level_in_mid_gap_eV": 4.03, "growth_for_these_energies": {"favours_the_defect": "most", "chemical_potentials_from_elements_at_0_K_eV": {"Tb": -8.7, "Ge": -3.15}, "in_equilibrium_with": ["O₂ gas at 1000 K and 1 bar", "solid Tb₂Ge₂O₇ from the Materials Project"]}, "unpaired_electrons_outside_4f_shells": {"0": 1, "-1": 0}, "capture_of_a_carrier": {"charge_before": 0, "captures": "electron", "zero_phonon_line_eV": 2.66, "relaxation_energy_eV": 1.22, "mean_phonon_energy_meV": 63, "huang_rhys_factor": 19.3, "classical_barrier_to_nonradiative_capture_eV": 0.42, "emission_peak_if_radiative_eV": 1.44, "emission_width_at_300_K_eV": 0.71}}, "ground_state": {"method": "r²SCAN", "program": "our DFT code", "energy_above_hull_meV_per_atom": 36, "magnetic_order": "none"}, "notes_on_the_results": {"notes": ["Aligned by the mean electrostatic potential, HSE06's valence-band top lies 0.88 eV below r²SCAN's, and its conduction-band bottom 0.31 eV above r²SCAN's, whose gap is 2.79 eV with the supercell's settings. Unless it is said below, a deep level stays put while those edges move, so its depth changes by that edge's shift.", "At the level (0/−1) the hole is localised on a pair of O that were 2.60 Å apart. Its energy is taken from the orbital that it empties, in the distorted cell with that orbital filled, since r²SCAN would spread it out, and moves with the valence-band top from r²SCAN to HSE06. It isn't known whether the defect can turn positive, since no starting structure put a second hole into the first one's distortion.", "At a charge of −1, it has 6 O at 2.06 to 2.26 Å, where Ge had 6 O at 1.87 to 1.94 Å. At a charge of 0 the defect has the localised hole. It is shared by two O, which close from 2.60 to 2.31 Å and hold 53% and 29% of its orbital.", "At a charge of 0 the defect can capture an electron from the conduction-band bottom, which frees 2.66 eV. The atoms then move, by 2.0 amu^½ Å in mass-weighted distance, and give 1.22 eV to phonons, so the emission peaks at 1.44 eV. Of that relaxation, 0.34 eV is the correction for the cell's size, mostly for the ions' polarisation beyond it. The motion and its forces are only those within the cell. By the forces that set off that motion, the phonons' mean energy is 63 meV, and so the Huang–Rhys factor is 19. That makes the band 0.65 eV wide at half its height in the cold, and 0.71 eV at 300 K. The two states' parabolas cross 0.42 eV up, which is the classical barrier to capture without light. Any error in HSE06's gap passes into these energies. Stiff modes rule the phonons' mean energy, so the Huang–Rhys factor is a lower bound. This isn't the light of a transition within Tb's own d or f shells, which wasn't calculated. In our tests in GaN, this method's emission peaks were 0.15 to 0.9 eV too low.", "By this method a hole also traps itself in the perfect crystal, by 0.62 eV, so no more than the rest of its depth binds it to the defect.", "With the Fermi level at the valence-band top, the formation energy is 5.82 eV at a charge of +1. By these runs that charge is never stable, and in a larger cell the defect may not keep it.", "Only the nearest neighbours are listed, so longer bonds may be left out. HSE06 often makes so wide a gap too narrow, by a few tenths of an eV or, in the widest, by over 2 eV, so levels may lie further from one edge or both than is given, and one just inside the true gap may be missed. The edges' error also passes into the formation energies of charged states, and of those with a shallow or localised carrier.", "The remaining notes are on the crystal's structure and ground state.", "The crystal lies 36 meV per atom above another structure of this formula, one from the Materials Project in space group P4_2/mnm."]}, "run_times": {"this_property": ["Our DFT code, r²SCAN single point (12 atoms, 96 k-points): 5 s on 4 vCPUs (AMD EPYC).", "Our DFT code, HSE06 single point (12 atoms, 108 k-points): 21 s on 16 vCPUs (AMD EPYC).", "Our DFT code, r²SCAN single point with band energies (12 atoms, 216 k-points, bands at 4 k-points): 8 s on 4 vCPUs (AMD EPYC).", "Our DFT code, r²SCAN DFPT Γ-point phonons, permittivity and Born charges with their ground state (12 atoms, 150 k-points, further k-points of its own for the field's response): 25 s on 16 vCPUs (AMD EPYC).", "pydefect, finite-size charge corrections, 14 runs: 2 to 4 s each on 4 vCPUs (AMD EPYC), summing to 42 s.", "Its runs, timed or not, include those on the perfect crystal, and any on an element, but not those behind its hull of competing phases."]}}